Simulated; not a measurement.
{"formula": "Fe6Ga2Al", "space_group": "C2/m", "property": "relaxed structure and formation energy", "method": {"name": "r²SCAN", "program": "dft", "known_error": "On magnetic metals in our tests, it missed measured formation enthalpies by 0.08 eV per atom and volumes by 2% on average. Its competing phases and elements may have used one too. Put on one zero, their energies agreed within 0.13 meV per atom in nine of ten, but about one magnetic run in fifty ended in another state."}, "notes": ["A learned potential took the relaxation's first steps, and DFT finished it. No distortion of lower symmetry was looked for, except any that an order of spins or orbitals brings, so the crystal may be unstable against one.", "The hull is built from a list of measured and predicted phases of these elements, in the same method. Most of those were relaxed by a learned potential and then loosely by DFT, which in a few left the potential's cell as it was.", "In our tests the cohesive energies of 22 transition metals missed by 0.4 eV per atom on average, and a compound carries its elements' errors in proportion.", "The states at the Fermi level are averaged over about 0.1 eV.", "A label such as Fe1 counts that element's sites, in the structure's order.", "The formation energy is relative to ferromagnetic bcc Fe, α-Ga and fcc Al.", "Our list of phases has no other structure of this formula, so none was compared.", "r²SCAN puts the magnetic metals Cr, Fe and Co too low in energy beside many of their compounds, so one that has been made can seem unstable, most of all where that element is among its competing phases. In our tests, the formation energies of CoSb, Co₂P, Zr₂Co, HfCo₂, FeGe, FeSi and Cr₃Si lay about 0.1 to 0.2 eV per atom above measured ones, but those of Pt's alloys with Cr or Fe (CrPt₃, FePt, FePt₃ and Fe₃Pt) lay about as far below.", "r²SCAN can give a metal moments that are too large, or that the real one lacks, and can choose the wrong order."], "values": {"formation_energy_eV_per_atom": -0.124, "energy_above_hull_meV_per_atom": 35, "cohesive_energy_eV_per_atom": 4.26, "band_gap_eV": 0.0, "states_at_fermi_level_per_eV_per_atom": 0.32, "unenhanced_sommerfeld_coefficient_mJ_per_K2_per_mol_of_atoms": 0.76, "density_g_per_cm3": 7.39, "volume_Å3_per_atom": 12.52, "magnetic_order": "ferromagnetic", "kind_of_order_is_decided_in_this_method": true, "net_moment_μB_per_formula_unit": 15.15, "dimensions_of_bonding": 3, "is_polar": false, "nearest_neighbours_Å": {"Fe–Fe": 2.43, "Fe–Ga": 2.53, "Fe–Al": 2.56}, "neighbours": {"Fe1": "5 Fe at 2.43 to 2.81 Å, 2 Ga at 2.53 Å and 3 Al (1 at 2.56, 1 at 2.57 and 1 at 2.59 Å)", "Fe2": "5 Fe at 2.45 to 2.72 Å, 4 Ga at 2.55 to 2.62 Å and 1 Al at 2.59 Å", "Ga": "10 Fe at 2.53 to 2.62 Å and 2 Al at 3.01 Å", "Al": "10 Fe (2 at 2.56, 2 at 2.57 and 6 at 2.59 Å) and 4 Ga at 3.01 Å"}, "shortest_distances_of_other_pairs_Å": {"Ga–Ga": 3.26}, "lowest_mixture_of_other_formulas": [{"formula": "Fe4GaAl", "space_group": "C2/m", "share_of_atoms": 0.667, "formation_energy_eV_per_atom": -0.178, "structure_is_from": "Alexandria"}, {"formula": "Fe3Ga", "space_group": "Pm-3m", "share_of_atoms": 0.278, "formation_energy_eV_per_atom": -0.126, "structure_is_from": "the Materials Project"}, {"formula": "FeGa3", "space_group": "P4_2/mnm", "share_of_atoms": 0.056, "formation_energy_eV_per_atom": -0.103, "structure_is_from": "the Materials Project"}], "energy_above_that_mixture_meV_per_atom": 35}, "structure": {"cell": {"a": 4.493, "b": 13.126, "c": 4.317, "beta": 117.72}, "sites": [["Fe", "4i", 0.3528, 0, 0.1753], ["Fe", "8j", 0.1578, 0.3318, 0.3321], ["Ga", "4g", 0, 0.1601, 0], ["Al", "2c", 0, 0, 0.5]], "relaxed_in": "r²SCAN", "before_relaxation": {"source": "a calculated one from the Alexandria database", "space_group": "C2/m", "cell": {"a": 4.495, "b": 13.098, "c": 4.324, "beta": 117.68}, "sites": [["Fe", "4i", 0.3531, 0, 0.1748], ["Fe", "8j", 0.1583, 0.3323, 0.3337], ["Ga", "4g", 0, 0.1613, 0], ["Al", "2c", 0, 0, 0.5]]}}, "run_times": {"relaxation_and_ground_state": ["The learned potential PET-OMat, first guess at the structure, which DFT may not use (9 atoms): 8 s on 4 vCPUs (Intel Xeon).", "r²SCAN single point, 2 runs (9 atoms): 6 s (81 k-points, spin-polarised) and 12 s (405 k-points, light settings) on 4 vCPUs (AMD EPYC).", "r²SCAN single point, 24 runs (spin-polarised): from 7 s (9 atoms, 405 k-points, light settings) to 38 s (36 atoms, 120 k-points, light settings) on 16 vCPUs (AMD EPYC), summing to 5.7 min.", "r²SCAN relaxation, 5 runs (spin-polarised): from 14 s (9 atoms, 336 k-points, 3 steps) to 99 s (9 atoms, 375 k-points, 22 steps) on 16 vCPUs (AMD EPYC), summing to 3.5 min.", "r²SCAN single point with band energies, 2 runs (9 atoms, 864 k-points, bands at 299 k-points, spin-polarised): 29 to 31 s each on 16 vCPUs (AMD EPYC).", "Together these used 2.8 vCPU-hours."]}}